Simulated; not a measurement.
{"formula": "MgPtAuIn", "space_group": "P4mm", "property": "relaxed structure and formation energy", "method": {"name": "r²SCAN", "program": "our DFT code", "known_error": "On alloys and other crystals with few anions or none in our tests, it missed measured formation enthalpies by 0.05 eV per atom and volumes by 1.5% on average. Its competing phases and elements may have used any of our builds. Put on one zero, their energies agreed within 0.13 meV per atom in nine of ten, but about one magnetic run in fifty ended in another state."}, "notes": ["A learned potential took the relaxation's first steps, and DFT finished it. No distortion of lower symmetry was looked for, except any that an order of spins or orbitals brings, so the crystal may be unstable against one.", "The values with spin–orbit coupling rest on a further run, with no atom moved. All the others leave it out. In our tests on six compounds, our DFT code and VASP differed by 0.01 eV per atom on average in the coupling's effect on the formation energy.", "The hull is built from a list of measured and predicted phases of these elements, in the same method. Most of those were relaxed by a learned potential and then loosely by DFT, which in a few left the potential's cell as it was.", "In our tests the cohesive energies of 22 transition metals missed by 0.4 eV per atom on average, and a compound carries its elements' errors in proportion.", "The states at the Fermi level are averaged over about 0.1 eV.", "The formation energy is relative to hcp Mg, fcc Pt, fcc Au and tetragonal In.", "Our list of phases has no other structure of this formula, so none was compared."], "values": {"formation_energy_eV_per_atom": -0.544, "energy_above_hull_meV_per_atom": 91, "cohesive_energy_eV_per_atom": 3.85, "band_gap_eV": 0.0, "states_at_fermi_level_per_eV_per_atom": 0.28, "unenhanced_sommerfeld_coefficient_mJ_per_K2_per_mol_of_atoms": 0.65, "density_g_per_cm3": 12.52, "volume_Å3_per_atom": 17.61, "magnetic_order": "none", "formation_energy_with_spin_orbit_eV_per_atom": -0.521, "band_gap_with_spin_orbit_eV": 0.0, "states_at_fermi_level_with_spin_orbit_per_eV_per_atom": 0.29, "dimensions_of_bonding": 3, "is_polar": true, "nearest_neighbours_Å": {"Mg–Pt": 2.78, "Mg–Au": 2.82, "Pt–In": 2.82}, "neighbours": {"Mg": "4 Pt at 2.78 Å, 4 Au at 2.82 Å, 2 In at 3.05 and 3.34 Å and 4 Mg at 3.32 Å", "Pt": "4 Mg at 2.78 Å, 4 In at 2.82 Å, 2 Au at 3.04 and 3.35 Å and 4 Pt at 3.32 Å", "Au": "4 Mg at 2.82 Å, 4 In at 2.95 Å, 2 Pt at 3.04 and 3.35 Å and 4 Au at 3.32 Å", "In": "4 Pt at 2.82 Å, 4 Au at 2.95 Å, 2 Mg at 3.05 and 3.34 Å and 4 In at 3.32 Å"}, "lowest_mixture_of_other_formulas": [{"formula": "PtIn2", "space_group": "Fm-3m", "share_of_atoms": 0.375, "formation_energy_eV_per_atom": -0.608, "structure_is_from": "the Materials Project"}, {"formula": "MgPt", "space_group": "P4/mmm", "share_of_atoms": 0.25, "formation_energy_eV_per_atom": -0.912, "structure_is_by_analogy": true}, {"formula": "Mg2Au3", "space_group": "I4/mmm", "share_of_atoms": 0.208, "formation_energy_eV_per_atom": -0.533, "structure_is_from": "Alexandria"}, {"formula": "MgAu3", "space_group": "Cmcm", "share_of_atoms": 0.167, "formation_energy_eV_per_atom": -0.408, "structure_is_from": "the Materials Project"}], "energy_above_that_mixture_meV_per_atom": 91}, "structure": {"cell": {"a": 3.321, "c": 6.387}, "sites": [["Mg", "1a", 0, 0, 0], ["Pt", "1b", 0.5, 0.5, 0.2321], ["Au", "1b", 0.5, 0.5, 0.756], ["In", "1a", 0, 0, 0.4769]], "relaxed_in": "r²SCAN", "before_relaxation": {"source": "a calculated one from the Alexandria database", "space_group": "P4mm", "cell": {"a": 3.294, "c": 6.677}, "sites": [["Mg", "1a", 0, 0, 0], ["Pt", "1b", 0.5, 0.5, 0.2267], ["Au", "1b", 0.5, 0.5, 0.7571], ["In", "1a", 0, 0, 0.4747]]}}, "notes_on_the_results": {"notes": ["No lower state came from starting with parallel spins."]}, "run_times": {"relaxation_and_ground_state": ["The learned potential PET-MAD, first guess at the structure, which DFT may not use (4 atoms): 12 s on 4 vCPUs (Intel Xeon).", "Our DFT code, r²SCAN single point, 4 runs (4 atoms): from 4 s (432 k-points, light settings) to 7 s (432 k-points, spin-polarised, light settings) on 4 vCPUs, summing to 24 s.", "Our DFT code, r²SCAN relaxation (4 atoms, 512 k-points, 5 steps): 8 s on 4 vCPUs (AMD EPYC).", "Our DFT code, r²SCAN relaxation (4 atoms, 2,744 k-points, 7 steps): 12 s on 16 vCPUs (AMD EPYC).", "Our DFT code, r²SCAN single point with band energies (4 atoms, 576 k-points, bands at 269 k-points): 13 s on 4 vCPUs (AMD EPYC).", "Our DFT code, r²SCAN single point with density of states (4 atoms, 2,000 k-points): 21 s on 4 vCPUs (AMD EPYC).", "Our DFT code, r²SCAN+SOC single point with density of states (4 atoms, 2,000 k-points): 13 s on 16 vCPUs (AMD EPYC).", "Together these used 12 vCPU-minutes."]}}